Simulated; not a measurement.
{"formula": "SnS2", "space_group": "Fd-3m", "property": "phonon spectrum", "method": {"name": "harmonic phonons by finite displacements in r²SCAN", "program": "The DFT code for the forces and phonopy 4.13 for the interpolation, with our own scripts for the force constants and sums", "known_error": "In our tests of r²SCAN on insulators without moments, the highest optical frequency at Γ, without any longitudinal shift, was typically 1.3% from the measured one (91 crystals) and the entropy at 298 K 1.2% (62), with nine in ten within about 6 and 4%, but one soft polar mode was 30% too low."}, "notes": ["The force constants are from frozen waves at 3 distinct wavevectors, on a superlattice that is at least 14 Å across.", "The LO–TO splitting is from Born charges and ε∞ found by perturbation theory with r²SCAN.", "The optical frequencies at Γ are without the shift of the longitudinal modes.", "The sums over the modes are given whether or not the crystal survives to each temperature, and leave out anharmonicity and thermal expansion.", "An instability between the calculated wavevectors could be missed, as could a weak one to a uniform strain.", "The Debye temperature is that of a Debye spectrum with the same mean frequency, and can lie far from the usual one, which rests on the sound waves.", "The dispersion's lines are in the reciprocal axes of the conventional cell, and run from Γ up to the wave that doubles the primitive cell. A point with * is interpolated, which is least sure for the lowest branches, and can make a real mode imaginary. At ζ = 0 the longitudinal modes have their shift for that direction.", "The values leave out spin–orbit coupling.", "The remaining notes are on the crystal's structure and ground state.", "The gap in r²SCAN is typically 20 to 30% too narrow, by our tests."], "structure": {"origin_choice": 2, "cell": {"a": 10.44}, "sites": [["Sn", "16c", 0, 0, 0], ["S", "32e", 0.2469, 0.2469, 0.2469]], "relaxed_in": "r²SCAN", "starting_structure": "a calculated one from the Materials Project"}, "values": {"has_imaginary_modes": false, "highest_frequency_cm-1": 340, "optical_frequencies_at_gamma_cm-1": [64, 64, 64, 108, 108, 134, 134, 134, 180, 180, 180, 205, 205, 216, 233, 233, 233, 238, 238, 238, 248, 248, 248, 291, 291, 305, 305, 305, 319, 319, 319, 320, 322], "highest_longitudinal_frequency_at_gamma_cm-1": 336, "frequencies_at_zone_boundary_cm-1": {"L": [40, 40, 59, 82, 82, 91, 98, 98, 129, 129, 155, 186, 186, 188, 209, 220, 224, 224, 238, 238, 247, 247, 252, 276, 276, 276, 276, 287, 296, 296, 301, 302, 302, 318, 321, 340], "X": [50, 50, 81, 81, 91, 91, 94, 94, 122, 122, 172, 172, 191, 191, 210, 210, 227, 227, 231, 231, 259, 259, 272, 272, 287, 287, 288, 288, 290, 290, 301, 301, 305, 305, 319, 319]}, "dispersion_cm-1": {"(ζ, 0, 0)": {"ζ = 0": [0, 0, 0, 64, 64, 64, 108, 108, 134, 134, 147, 180, 180, 180, 205, 205, 216, 233, 233, 238, 238, 238, 248, 248, 248, 284, 291, 291, 305, 305, 305, 319, 319, 320, 322, 336], "ζ = 1/2*": [39, 39, 61, 68, 68, 72, 103, 105, 130, 130, 152, 183, 195, 195, 199, 200, 228, 230, 230, 235, 235, 250, 261, 263, 263, 285, 287, 287, 297, 297, 303, 317, 317, 318, 319, 324], "ζ = 1": [50, 50, 81, 81, 91, 91, 94, 94, 122, 122, 172, 172, 191, 191, 210, 210, 227, 227, 231, 231, 259, 259, 272, 272, 287, 287, 288, 288, 290, 290, 301, 301, 305, 305, 319, 319]}, "(ζ, ζ, 0)": {"ζ = 0": [0, 0, 0, 64, 64, 64, 108, 108, 134, 134, 147, 180, 180, 180, 205, 205, 216, 233, 233, 238, 238, 238, 248, 248, 248, 284, 291, 291, 305, 305, 305, 319, 319, 320, 322, 336], "ζ = 1/2*": [43, 59, 68, 69, 70, 90, 97, 100, 128, 130, 156, 189, 190, 195, 202, 212, 222, 226, 230, 236, 247, 254, 259, 270, 271, 281, 286, 286, 295, 297, 299, 299, 312, 319, 320, 331], "ζ = 1": [50, 50, 81, 81, 91, 91, 94, 94, 122, 122, 172, 172, 191, 191, 210, 210, 227, 227, 231, 231, 259, 259, 272, 272, 287, 287, 288, 288, 290, 290, 301, 301, 305, 305, 319, 319]}, "(ζ, ζ, ζ)": {"ζ = 0": [0, 0, 0, 64, 64, 64, 108, 108, 134, 134, 147, 180, 180, 180, 205, 205, 216, 233, 233, 238, 238, 238, 248, 248, 248, 284, 291, 291, 305, 305, 305, 319, 319, 320, 322, 336], "ζ = 1/4*": [29, 29, 61, 61, 71, 71, 104, 104, 132, 132, 150, 184, 184, 191, 203, 214, 214, 232, 232, 232, 244, 244, 251, 258, 258, 285, 288, 288, 300, 300, 303, 312, 312, 319, 321, 338], "ζ = 1/2": [40, 40, 59, 82, 82, 91, 98, 98, 129, 129, 155, 186, 186, 188, 209, 220, 224, 224, 238, 238, 247, 247, 252, 276, 276, 276, 276, 287, 296, 296, 301, 302, 302, 318, 321, 340]}}, "density_of_states": {"bin_width_cm-1": 20, "percent_of_modes": [0, 1, 4, 8, 8, 2, 6, 2, 2, 8, 6, 11, 6, 8, 16, 10, 4]}, "mean_frequency_cm-1": 209, "mean_frequency_by_element_cm-1": {"Sn": 137, "S": 246}, "debye_temperature_of_the_mean_frequency_K": 402, "widest_gap_cm-1": 14, "branch_groups": [{"branches": 8, "range_cm-1": [0, 108], "kinetic_energy_percent": {"Sn": 77, "S": 23}}, {"branches": 2, "range_cm-1": [122, 134], "kinetic_energy_percent": {"Sn": 86, "S": 14}}, {"branches": 26, "range_cm-1": [147, 340], "kinetic_energy_percent": {"S": 84, "Sn": 16}}], "zero_point_energy_meV_per_atom": 38.9, "vibrational_free_energy_meV_per_atom": {"50 K": 38, "100 K": 35, "200 K": 20, "298 K": -6, "600 K": -125, "1000 K": -343}, "vibrational_entropy_J_per_K_mol_atoms": {"50 K": 2.9, "100 K": 8.9, "200 K": 20.6, "298 K": 29.2, "600 K": 45.7, "1000 K": 58.3}, "isochoric_heat_capacity_J_per_K_mol_atoms": {"50 K": 5.2, "100 K": 12.7, "200 K": 20.3, "298 K": 22.6, "600 K": 24.3, "1000 K": 24.7}, "isochoric_specific_heat_at_298_K_J_per_g_K": 0.372, "mean_on_site_force_constant_N_per_m": {"Sn": 176, "S": 122}, "rms_displacement_along_one_axis_at_298_K_Å": {"Sn": 0.094, "S": 0.096}, "rms_displacement_along_one_axis_at_0_K_Å": {"Sn": 0.038, "S": 0.051}}, "measured": ["Measured on SnS2 (P-3m1): heat capacity 70.1 J/(mol K), or 23.4 J/(K·mol of atoms) (298.15 K).", "Measured on SnS2 (P-3m1): heat capacity 70.11 J/(mol K) (298.15 K, evaluated compilation).", "Measured on SnS2 (P-3m1): heat capacity 70.1 J/(mol K) (298.15 K).", "Measured on SnS2 (P-3m1): highest zone-centre phonon 339 cm⁻¹ (single crystal, room-temperature far-infrared reflectivity).", "Measured on SnS2 (P-3m1): standard entropy 87 J/(mol K) (298 K).", "Measured on SnS2 (hexagonal, P-3m1): standard entropy 87.4 J/(mol K) (298 K).", "Measured on SnS2 (hexagonal, P-3m1): standard entropy 87.4 J/(mol K) (298.15 K)."], "ground_state": {"method": "r²SCAN", "program": "dft", "energy_above_hull_meV_per_atom": 0, "magnetic_order": "none"}, "notes_on_the_results": {"notes": ["The zone's boundary is listed only where a wave doubles the cell. The softest mode there has 70% of its kinetic energy on Sn and 30% on S, and moves the atoms mostly across the wavevector."]}, "run_times": {"this_property": ["r²SCAN single point (12 atoms, 128 k-points): 10 s on 4 vCPUs (AMD EPYC).", "r²SCAN single point, 12 runs: from 12 s (12 atoms, 128 k-points) to 26 s (24 atoms, 64 k-points) on 16 vCPUs (AMD EPYC), summing to 3.9 min.", "r²SCAN DFPT permittivity and Born charges with their ground state (12 atoms, 4×4×4 k-mesh, further k-points of its own for the field's response): 22 s on 4 vCPUs (AMD EPYC 9R45).", "phonopy, phonon spectrum and thermal properties from given force constants (12 atoms): 3 s on 4 vCPUs (AMD EPYC).", "phonopy, phonon density of states from given force constants (12 atoms): 3 s on 4 vCPUs (AMD EPYC).", "phonopy, phonon dispersion from given force constants (12 atoms): 2 s on 4 vCPUs (AMD EPYC).", "Together these used 65 vCPU-minutes."]}}